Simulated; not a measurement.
{"formula": "CsBrF", "space_group": "I4/mmm", "property": "relaxed structure and formation energy", "method": {"name": "r²SCAN+rVV10", "program": "dft", "known_error": "On compounds with a large volume per atom in our tests, it missed measured formation enthalpies by 0.06 eV per atom and volumes by 1.7% on average. Its competing phases and elements may have used one too. Put on one zero, their energies agreed within 0.13 meV per atom in nine of ten, but about one magnetic run in fifty ended in another state."}, "notes": ["A learned potential took the relaxation's first steps, and DFT finished it. No distortion of lower symmetry was looked for, except any that an order of spins or orbitals brings, so the crystal may be unstable against one.", "The hull is built from a list of measured and predicted phases of these elements, in the same method. Most of those were relaxed by a learned potential and then loosely by DFT, which in a few left the potential's cell as it was.", "The formation energy is relative to bcc Cs, solid Br₂ and F₂ molecules.", "Our list of phases has no other structure of this formula, so none was compared.", "The gap of a halide in r²SCAN+rVV10 is typically 25 to 35% too narrow, by our tests."], "values": {"formation_energy_eV_per_atom": -2.002, "energy_above_hull_meV_per_atom": 0, "cohesive_energy_eV_per_atom": 3.05, "band_gap_eV": 2.86, "gap_is_direct": false, "least_direct_gap_eV": 2.94, "density_g_per_cm3": 4.31, "volume_Å3_per_atom": 29.77, "magnetic_order": "none", "dimensions_of_bonding": 3, "is_polar": false, "nearest_neighbours_Å": {"Br–Br": 2.39, "Br–F": 2.47, "Cs–F": 2.91}, "neighbours": {"Cs": "5 F (1 at 2.91 and 4 at 3.01 Å) and 4 Br at 3.71 Å", "Br": "1 Br at 2.39 Å, 1 F at 2.47 Å (Br–Br–F 180°) and 4 Cs at 3.71 Å", "F": "1 Br at 2.47 Å and 5 Cs (1 at 2.91 and 4 at 3.01 Å)"}, "lowest_mixture_of_other_formulas": [{"formula": "CsBr3", "space_group": "Pnma", "share_of_atoms": 0.333, "formation_energy_eV_per_atom": -1.102, "structure_is_from": "the Materials Project"}, {"formula": "CsF", "space_group": "Fm-3m", "share_of_atoms": 0.333, "formation_energy_eV_per_atom": -2.919, "structure_is_from": "the Materials Project"}, {"formula": "CsBrF2", "space_group": "R-3m", "share_of_atoms": 0.333, "formation_energy_eV_per_atom": -1.947, "structure_is_from": "our own calculations"}], "energy_above_that_mixture_meV_per_atom": -12}, "structure": {"cell": {"a": 4.238, "c": 19.89}, "sites": [["Cs", "4e", 0, 0, 0.1697], ["Br", "4e", 0, 0, 0.44], ["F", "4e", 0, 0, 0.3158]], "relaxed_in": "r²SCAN+rVV10", "before_relaxation": {"source": "a calculated one from the Materials Project", "space_group": "I4/mmm", "cell": {"a": 4.309, "c": 19.946}, "sites": [["Cs", "4e", 0, 0, 0.1693], ["Br", "4e", 0, 0, 0.4401], ["F", "4e", 0, 0, 0.316]]}}, "notes_on_the_results": {"notes": ["The relaxed crystal is itself among the listed phases, one from the Materials Project, and the Materials Project or the COD lists a sample in its space group.", "No moments survive from a start with parallel spins.", "The band gap is indirect, from the zone-boundary point k = (0.5, 0, 0.5) to the zone-boundary point k = (0, 0, 1). The least direct gap lies at the zone-boundary point k = (0, 0, 1). Here k is in the reciprocal axes of the conventional cell."]}, "run_times": {"relaxation_and_ground_state": ["r²SCAN+rVV10 single point, 2 runs (6 atoms): 8 s (64 k-points, spin-polarised) and 8 s (243 k-points) on 4 vCPUs (AMD EPYC).", "r²SCAN+rVV10 relaxation (6 atoms, 64 k-points, 5 steps): 7 s on 4 vCPUs (AMD EPYC).", "r²SCAN+rVV10 single point with band energies, 2 runs (6 atoms, 64 k-points): 7 s (bands at 56 k-points) and 7 s (bands at 14 k-points) on 4 vCPUs (AMD EPYC).", "Together these used 2.5 vCPU-minutes."]}}